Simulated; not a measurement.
{"formula": "HfP2S6", "space_group": "Fdd2", "property": "band gap under pressure", "method": {"name": "r²SCAN+rVV10, from cells of slightly less and more volume with the shape and atoms relaxed, at 0 K", "program": "dft", "known_error": "In our tests of r²SCAN on nine mostly stiff crystals without moments, the gap's dE/d ln V was on average 1.0 eV from the measured one and its dE/dP 7 meV per GPa, though a soft crystal's error per GPa can be many times that."}, "notes": ["The slopes leave out spin–orbit coupling, which can change them.", "The remaining notes are on the crystal's structure and ground state.", "The gap in r²SCAN+rVV10 is typically 20 to 30% too narrow, by our tests."], "caution": "Some of these results are doubtful; see the notes after them.", "structure": {"cell": {"a": 7.678, "b": 11.352, "c": 21.563}, "sites": [["Hf", "8a", 0, 0, 0], ["P", "16b", 0.1121, 0.0615, 0.1615], ["S", "16b", 0.0137, 0.2226, 0.9858], ["S", "16b", 0.0091, 0.2254, 0.1694], ["S", "16b", 0.012, 0.2726, 0.331]], "relaxed_in": "r²SCAN+rVV10", "starting_structure": "a calculated one from the Materials Project"}, "values": {"gap_slope_with_pressure_meV_per_GPa": -218, "gap_slope_with_log_volume_eV": 2.94, "least_direct_gap_slope_with_log_volume_eV": 0.24, "hydrostatic_bulk_modulus_GPa": 13.5}, "ground_state": {"method": "r²SCAN+rVV10", "program": "dft", "energy_above_hull_meV_per_atom": 0, "band_gap_eV": 2.58, "band_gap_with_spin_orbit_eV": 2.57, "magnetic_order": "none"}, "notes_on_the_results": {"notes": ["With 2% less and more volume (steps of 0.02 in ln V), and the shape and atoms relaxed, the pressure changes by +0.28 and −0.26 GPa, which is a bulk modulus of 13.5 GPa. Each 1% of volume changes a by 0.62%, b by 0.24% and c by 0.14%.", "The r²SCAN+rVV10 gap changes by −60 meV when squeezed and by +58 meV when stretched, so dE/d ln V is 2.94 eV and dE/dP is −218.2 meV per GPa.", "The least direct gap changes by −6 meV when squeezed and by +3 meV when stretched, so its dE/d ln V is 0.24 eV and its dE/dP is −17.4 meV per GPa. The two sides differ, so that slope is rough.", "Its elastic constants didn't settle whether the structure is mechanically stable, and these results are for it with its symmetry kept.", "A slope of under 1 eV in the volume is within the method's error, so even its sign is unsure."]}, "run_times": {"this_property": ["r²SCAN+rVV10 relaxation in a fixed cell, 8 runs (18 atoms, 96 k-points): from 21 s (2 steps) to 56 s (6 steps) on 16 vCPUs (AMD EPYC), summing to 4.7 min.", "r²SCAN+rVV10 single point with band energies, 3 runs (18 atoms, 24 k-points, bands at 25 k-points): 10 to 12 s each on 16 vCPUs (AMD EPYC), summing to 33 s.", "Together these used 83 vCPU-minutes."]}}